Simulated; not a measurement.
{"formula": "Na3Sr3Sb2As", "space_group": "P-62m", "property": "electric field gradients and quadrupole couplings", "method": {"name": "r²SCAN+rVV10", "program": "dft", "known_error": "In our tests on 74 crystals, 83 quadrupole couplings of various elements lay typically 10% from the measured ones, and within 25% four times in five, though small ones can be far off."}, "notes": ["The gradients are for atoms at rest. Vzz is the tensor's principal value of largest size. A coupling is the size of eQVzz/h, for the isotope's tabulated quadrupole moment Q (Stone, IAEA, INDC(NDS)-0833, 2021).", "Spin–orbit coupling is left out, which can move the gradients at and beside Sb. In our tests it moved some heavy elements' by next to nothing, and Bi's in Bi₂Se₃ by over half.", "The remaining notes are on the crystal's structure and ground state.", "The gap in r²SCAN+rVV10 is typically 20 to 30% too narrow, by our tests."], "caution": "Some of these results are doubtful; see the notes after them.", "structure": {"cell": {"a": 8.096, "c": 4.758}, "sites": [["Na", "3f", 0.2338, 0, 0], ["Sr", "3g", 0.5973, 0, 0.5], ["Sb", "2c", "1/3", "2/3", 0], ["As", "1b", 0, 0, 0.5]], "relaxed_in": "r²SCAN+rVV10", "starting_structure": "a calculated one from the Open Quantum Materials Database"}, "values": {"sites": {"Na": {"Vzz_1e21_V_per_m2": 0.4, "asymmetry": 0.94, "isotope": "23Na", "quadrupole_coupling_size_MHz": 1.01, "highest_NQR_line_MHz": 0.574}, "Sr": {"Vzz_1e21_V_per_m2": 4.13, "asymmetry": 0.15, "isotope": "87Sr", "quadrupole_coupling_size_MHz": 30.5, "highest_NQR_line_MHz": 5.07}, "Sb": {"Vzz_1e21_V_per_m2": -2.57, "asymmetry": 0.0, "isotope": "121Sb", "quadrupole_coupling_size_MHz": 33.7, "highest_NQR_line_MHz": 10.1}, "As": {"Vzz_1e21_V_per_m2": -2.14, "asymmetry": 0.0, "Vzz_axis": "along c", "isotope": "75As", "quadrupole_coupling_size_MHz": 16.1, "highest_NQR_line_MHz": 8.04}}}, "ground_state": {"method": "r²SCAN+rVV10", "program": "dft", "energy_above_hull_meV_per_atom": 9, "magnetic_order": "none"}, "notes_on_the_results": {"notes": ["By Löwdin's projections, As's p orbital along the axis of Vzz holds 1.53 electrons, and the two across it 1.46 each on average. These counts move charge from anions to cations, so they compare only between sites with like neighbours, and to about 0.03 electron. In our tests an imbalance of under 0.2 electron followed the gradient poorly.", "Where the asymmetry is near 1, Vzz's sign and axis say little."]}, "run_times": {"this_property": ["r²SCAN+rVV10 single point with electric field gradients (9 atoms, 200 k-points): 39 s on 4 vCPUs (Intel Xeon).", "r²SCAN+rVV10 single point (9 atoms, 200 k-points): 32 s on 4 vCPUs (Intel Xeon).", "Together these used 4.7 vCPU-minutes."]}}